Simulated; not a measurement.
{"material": "amorphous Si₇₇H₁₂N₁₁ at 2.251 g/cm³", "nominal_atomic_percent": {"H": 12.0, "N": 11.0, "Si": 77.0}, "how_its_cells_were_made": "Learned potentials (NEPs) cooled 6 melts of about 109 atoms (starting temperature 3000 to 3300 K) at 7.3 to 440 K/ps, at the stated density. Of several coolings of each, the amorphous one of lowest energy was annealed by the learned potential PET-MAD. The amorphous ones were 5 from NEP89 and 1 from the NEP fitted to PBEsol. VASP, in r²SCAN+rVV10 without spin, then relaxed each glass's atoms at 0 K. Springs hindered gas molecules from forming while it was hot. The density is an input. So fast a quench leaves far more dangling bonds than a real film has, and the composition may really crystallise or unmix.", "cell": "Number 4 of 6. One cell's values scatter about the glass's.", "atoms_in_the_cell": {"H": 12, "N": 12, "Si": 82}, "structure": {"method": "A learned potential's quench, last relaxed in r²SCAN+rVV10 by our DFT code.", "cubic_cell_side_angstrom": 12.236, "positions_angstrom": {"H": [[10.28, 5.78, 7.34], [10.44, 6.1, 4.86], [8.39, 6.33, 5.65], [4.55, 10.85, 11.89], [11.27, 11.3, 7.5], [10.12, 5.51, 2.38], [3.42, 10.53, 8.66], [8.44, 7.12, 2.9], [5.43, 5.19, 1.09], [8.84, 7.78, 5.17], [12.05, 11.95, 5.65], [9.95, 0.73, 9.77]], "N": [[2.24, 6.9, 7.14], [3.3, 1.93, 0.78], [0.08, 5.16, 6.34], [7.81, 5.53, 5.89], [3.51, 0.58, 10.51], [2.82, 6.83, 9.89], [0.13, 4.79, 3.67], [2.36, 11.54, 0.95], [1.95, 0.84, 5.79], [5.38, 10.84, 11.29], [10.02, 3.58, 5.15], [1.8, 4.53, 8.43]], "Si": [[8.93, 9.51, 8.65], [5.25, 4.13, 2.14], [8.52, 9.27, 0.21], [2.76, 3.42, 1.6], [3.24, 7.93, 6.07], [9.32, 10.72, 10.79], [9.6, 5.4, 8.59], [11.21, 4.84, 4.98], [4.83, 2.83, 7.49], [0.83, 3.23, 3.1], [10.87, 4.67, 10.44], [5.38, 0.13, 2.36], [9.52, 4.27, 1.81], [4.99, 11.59, 5.68], [9.09, 8.17, 3.74], [12.02, 8.75, 5.85], [7.95, 0.37, 7.16], [9.64, 1.43, 8.48], [10.06, 1.97, 4.3], [1.9, 2.51, 5.21], [0.42, 9.59, 9.3], [7.13, 2.56, 6.84], [10.92, 12.0, 4.7], [0.92, 3.8, 7.08], [4.65, 5.13, 4.22], [6.56, 7.83, 9.88], [0.76, 6.36, 3.15], [5.19, 0.02, 10.27], [5.64, 1.22, 4.43], [6.6, 9.33, 8.07], [3.9, 6.26, 11.25], [11.68, 10.48, 2.81], [1.4, 7.78, 10.4], [4.38, 8.14, 0.54], [12.08, 2.69, 10.12], [7.53, 3.76, 2.93], [1.91, 9.82, 5.99], [0.66, 6.74, 6.56], [1.64, 0.72, 7.55], [6.5, 1.75, 11.33], [8.37, 3.43, 8.63], [7.26, 3.88, 10.65], [10.96, 2.45, 2.24], [10.54, 0.77, 0.7], [2.04, 8.48, 0.31], [2.04, 10.72, 8.14], [3.19, 1.75, 9.16], [1.04, 6.42, 0.85], [4.02, 8.83, 2.8], [9.77, 10.83, 1.55], [8.23, 3.98, 5.2], [0.91, 10.47, 0.85], [5.07, 1.99, 1.0], [9.51, 7.22, 11.76], [7.89, 10.2, 3.87], [10.96, 9.84, 7.63], [6.11, 5.94, 5.98], [7.84, 1.55, 3.58], [2.36, 4.76, 12.04], [9.04, 4.86, 11.87], [8.99, 11.05, 5.69], [6.15, 9.31, 11.69], [4.17, 2.99, 5.18], [2.88, 5.91, 8.39], [5.02, 5.11, 7.92], [11.78, 10.87, 11.06], [5.68, 9.63, 4.42], [11.77, 6.61, 11.38], [2.52, 0.7, 12.08], [5.91, 11.59, 7.97], [0.17, 0.86, 11.47], [5.77, 5.61, 10.05], [3.29, 11.18, 2.46], [2.73, 11.72, 4.93], [11.46, 8.27, 3.64], [1.94, 3.6, 9.95], [8.38, 0.43, 12.01], [7.73, 11.99, 2.06], [5.62, 8.19, 6.24], [8.82, 7.39, 9.58], [11.89, 1.98, 7.92], [3.01, 6.94, 3.95]]}}, "density": {"method": "It's an input.", "g_per_cm3": 2.25}, "pressure": {"method": "The static pressure at that density, in r²SCAN+rVV10 by our DFT code.", "known_error": "It was within 1.5 GPa of VASP's in 19 films. It depends on the quench, and isn't a prediction of a deposited film's stress.", "gpa": -1.5}, "thermal_conductivity": {"method": "Calculated by the harmonic theory of Allen and Feldman, in r²SCAN+rVV10 without spin, by our plane-wave PAW DFT code. That relaxed the cell's atoms again at its volume, to 0.003 eV/Å, and found its force constants by perturbation theory, at 500 eV and the k-point (¼, ¼, ¼). They were interpolated to 4×4×4 wavevectors. The long-ranged forces of the Born charges are left out in this cell, where the filled and empty levels at that k-point, which may be a defect's, lie within 0.5 eV, and the levels there are smeared by 0.05 eV. A mode's diffusivity sums its couplings to the others by the heat flux, and we gave that sum's delta function a Gaussian's standard deviation of 1.2 meV, which is four spacings of the lower half of the modes. The modes have Bose–Einstein statistics, and the structure is frozen at every temperature. Anharmonicity, the long free paths of sound waves, any electrons' heat and a film's interfaces are left out.", "known_error": "It failed its check, and can read far too low. For 17 films of silicon nitride, silicon and carbon at room temperature, it gave a median 0.7 of the measured value, and 0.4 to 1.0 for eight in ten. It told them apart no better than one constant does. Hydrogenated silicon came out at a third of the measured value, and a bulk diamond-like carbon at under a tenth. Three carbon films read 0.8 to 1.5 at room temperature, and 0.4 to 0.9 at 100 K.", "cautions": ["Some of these results are doubtful; see the notes after them."], "at_300_k_w_per_m_k": 0.706, "along_x_y_and_z_at_300_k_w_per_m_k": [0.714, 0.778, 0.627], "by_temperature_w_per_m_k": {"100 K": 0.422, "150 K": 0.555, "200 K": 0.632, "250 K": 0.678, "300 K": 0.706, "400 K": 0.738, "500 K": 0.754, "600 K": 0.764}, "notes_on_the_results": {"cautions": ["In this cell, halving or doubling the Gaussian changes the value at 300 K by 10%.", "In this cell, halving or doubling the Gaussian changes the value at 100 K by 17%."]}}, "run_times": ["r²SCAN+rVV10 relaxation, perturbation theory and Allen–Feldman sums in our DFT code (106 atoms): 861 s on 16 vCPUs (AMD EPYC)."]}